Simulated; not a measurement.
{"formula": "FePO4·2H2O", "space_group": "P2_1/c", "property": "dielectric response", "method": {"name": "r²SCAN+U (U = 2.5 eV on Fe) finite displacements for the vibrations and the Born charges, by forces and Berry phases, and HSE06 perturbation theory for the electronic permittivity, at 0 K, in its magnetic order", "program": "dft", "known_error": "In our tests of this method on magnetic insulators in which HSE06 gave a value, most of them with a U, the electronic permittivity was typically 5% from the measured one (12 crystals, whose mean errors reached 10%), and the static one typically 7% (15, many measured at room temperature, whose mean errors reached 21%), but no tested crystal was molecular or hydrogen-bonded."}, "notes": ["Perturbation theory here doesn't take r²SCAN with spin, so the electronic permittivity is HSE06's, on the same structure.", "Any group that turns in the real crystal, and would add to the static permittivity, is held here in one orientation.", "The indices and the reflectance, at normal incidence, hold well below the gap and above the vibrations, and the polarisability is by Clausius and Mossotti's relation. A single permittivity is a mean over directions, and the single index and the reflectance follow from the mean electronic permittivity. The principal indices are listed lowest first, and the birefringence is their spread.", "Tensors have x along a and y in the plane of a and b, and a Born tensor is that of the atom at its site's listed position, with a row for each direction of the field. An element's sites are numbered in the structure's order.", "The listed frequencies are harmonic, at Γ and transverse, with each degenerate set given once. Stability away from Γ wasn't calculated.", "The remaining notes are on the crystal's structure and ground state.", "In our tests on oxides, the gap in r²SCAN with a U missed measured ones by 0.5 eV on average, and was about as often too wide as too narrow.", "r²SCAN+U can choose the wrong magnetic order, or give one to a crystal that really has none."], "caution": "Some of these results are doubtful; see the notes after them.", "values": {"static_permittivity": 7.44, "electronic_permittivity": 2.89, "ionic_permittivity": 4.55, "refractive_index": 1.7, "principal_refractive_indices": [1.671, 1.716, 1.716], "birefringence": 0.045, "reflectance_below_the_gap": 0.067, "electronic_polarisability_Å3_per_formula_unit": 10.5, "static_permittivity_tensor": [[8.06, 0, -0.13], [0, 7.36, 0], [-0.13, 0, 6.91]], "electronic_permittivity_tensor": [[2.94, 0, 0.03], [0, 2.94, 0], [0.03, 0, 2.8]], "born_charges_e": [{"site": "Fe", "mean": 3.76, "tensor": [[3.73, -0.15, -0.03], [-0.14, 3.88, 0.43], [0.21, 0.23, 3.69]]}, {"site": "H1", "mean": 0.71, "tensor": [[0.5, -0.35, -0.04], [-0.57, 1.33, -0.01], [-0.01, -0.02, 0.29]]}, {"site": "H2", "mean": 0.6, "tensor": [[0.47, -0.08, -0.22], [-0.08, 0.35, 0.06], [-0.4, 0.11, 0.97]]}, {"site": "H3", "mean": 0.67, "tensor": [[1.32, -0.08, 0.29], [-0.24, 0.36, -0.1], [0.09, -0.03, 0.34]]}, {"site": "H4", "mean": 0.64, "tensor": [[0.95, -0.44, 0.08], [-0.43, 0.59, -0.02], [0.24, -0.09, 0.38]]}, {"site": "P", "mean": 4.12, "tensor": [[4.04, 0.3, 0.25], [-0.17, 4.19, 0.69], [-0.18, -0.41, 4.13]]}, {"site": "O1", "mean": -2.01, "tensor": [[-2.68, 0.61, 0.6], [0.55, -2.03, -0.38], [0.62, -0.26, -1.32]]}, {"site": "O2", "mean": -1.99, "tensor": [[-1.32, -0.32, -0.11], [-0.23, -1.35, 0.19], [-0.12, 0.36, -3.29]]}, {"site": "O3", "mean": -1.29, "tensor": [[-1.71, 0.04, -0.07], [0.19, -1.5, -0.01], [0.02, -0.04, -0.67]]}, {"site": "O4", "mean": -2.0, "tensor": [[-1.67, 0.19, -0.05], [0.19, -3.29, -0.05], [0.04, -0.22, -1.06]]}, {"site": "O5", "mean": -1.18, "tensor": [[-1.12, -0.14, -0.09], [-0.17, -0.8, -0.07], [0.04, 0.03, -1.62]]}, {"site": "O6", "mean": -2.03, "tensor": [[-2.52, 0.98, -0.62], [0.91, -1.73, 0.49], [-0.55, 0.31, -1.83]]}], "infrared_active_frequencies_cm-1": [96, 105, 127, 136, 147, 171, 190, 192, 199, 211, 213, 232, 237, 248, 253, 263, 276, 276, 286, 295, 326, 332, 336, 365, 377, 414, 416, 449, 461, 476, 495, 514, 526, 538, 549, 555, 566, 577, 600, 653, 654, 699, 705, 735, 740, 828, 830, 882, 893, 978, 979, 988, 993, 999, 1000, 1091, 1105, 1642, 1645, 1651, 1661, 3144, 3196, 3334, 3338, 3396, 3397, 3518, 3530], "permittivity_that_each_adds": [0.32, 0.0, 0.01, 0.11, 0.02, 0.01, 0.04, 0.04, 0.11, 0.01, 0.09, 0.17, 0.07, 0.07, 0.59, 0.09, 0.17, 0.05, 0.04, 0.45, 0.18, 0.12, 0.29, 0.0, 0.02, 0.05, 0.0, 0.02, 0.04, 0.01, 0.0, 0.03, 0.0, 0.05, 0.07, 0.0, 0.14, 0.0, 0.11, 0.02, 0.01, 0.05, 0.07, 0.02, 0.02, 0.01, 0.04, 0.06, 0.02, 0.15, 0.01, 0.0, 0.16, 0.13, 0.05, 0.01, 0.01, 0.0, 0.01, 0.01, 0.0, 0.03, 0.0, 0.01, 0.0, 0.0, 0.02, 0.01, 0.0], "other_optical_frequencies_cm-1": [51, 86, 87, 88, 113, 127, 151, 154, 183, 184, 187, 190, 196, 208, 222, 241, 243, 256, 261, 277, 285, 292, 308, 309, 332, 347, 374, 376, 417, 429, 449, 461, 485, 495, 499, 509, 543, 551, 560, 568, 569, 627, 643, 653, 690, 727, 750, 766, 837, 840, 886, 895, 978, 982, 987, 988, 998, 1019, 1024, 1089, 1643, 1648, 1651, 1662, 3144, 3171, 3338, 3349, 3396, 3396, 3519, 3528], "highest_polar_longitudinal_frequency_cm-1": 3547}, "measured": ["Measured: refractive index 1.725 (phosphosiderite, at 589 nm, single listed value).", "Measured: size of the birefringence 0.046 (phosphosiderite, at 589 nm)."], "structure": {"cell": {"a": 5.26, "b": 10.019, "c": 9.917, "beta": 119.45}, "sites": [["Fe", "4e", 0.1245, 0.1749, 0.2097], ["H", "4e", 0.0898, 0.0372, 0.7471], ["H", "4e", 0.3483, 0.1567, 0.519], ["H", "4e", 0.3618, 0.5582, 0.2958], ["H", "4e", 0.4072, 0.6846, 0.0239], ["P", "4e", 0.2625, 0.6432, 0.673], ["O", "4e", 0.0591, 0.6721, 0.7402], ["O", "4e", 0.1438, 0.7081, 0.5124], ["O", "4e", 0.1488, 0.5575, 0.2506], ["O", "4e", 0.2869, 0.0093, 0.1632], ["O", "4e", 0.4036, 0.1398, 0.4399], ["O", "4e", 0.4342, 0.2038, 0.7181]], "relaxed_in": "r²SCAN+U (U = 2.5 eV on Fe)", "starting_structure": "a measured one from the Crystallography Open Database"}, "ground_state": {"method": "r²SCAN+U", "program": "dft", "energy_above_hull_meV_per_atom": 0, "magnetic_order": "antiferromagnetic"}, "notes_on_the_results": {"notes": ["Of the 4.55 that the ions add to the mean permittivity, 0.59 comes from the vibration at 253 cm⁻¹ (kinetic energy 50% O and 42% Fe) and 0.45 from that at 295 cm⁻¹ (55% O and 38% Fe). The lowest vibration that adds 0.1 or more is at 96 cm⁻¹ (92% O), and adds 0.32. The polar vibrations' mean frequency, weighted by what each adds and taken over inverse squares, is 233 cm⁻¹.", "The lowest optical vibration's kinetic energy is 59% O and 32% Fe, and the highest one's 94% H.", "A proton lies in a short hydrogen bond, which harmonic vibrations describe poorly.", "The structure's symmetry forbids piezoelectricity.", "For comparison, the crystal was relaxed again and calculated wholly in PBEsol, with a U of 3.5 eV on Fe. Its volume there is 0.6% smaller. Its gap on the k-mesh is then 2.32 eV. That gives a mean electronic permittivity of 3.45 and a static one of 8.79, with the lowest vibration at 52 cm⁻¹. That relaxation, and any run in PBEsol with phonons or Berry phases, count in this record's times, but not in its values.", "The remaining notes are on the crystal's structure and ground state.", "The crystal's relaxation moved far from the starting structure."]}, "run_times": {"this_property": ["r²SCAN+U finite-difference Γ-point phonons with their ground state (48 atoms, 45 k-points, spin-polarised): 99 min on 16 vCPUs (Intel Xeon).", "r²SCAN+U single point with Berry-phase polarisation, 73 runs (48 atoms, 72 k-points, spin-polarised): 20 s to 3.2 min each on 16 vCPUs, summing to 1.7 h.", "HSE06 single point (48 atoms, 12 k-points, spin-polarised): 80 s on 16 vCPUs (Intel Xeon).", "HSE06 DFPT permittivity and Born charges with their ground state (48 atoms, 12 k-points, further k-points of its own for the field's response, spin-polarised): 34 min on 32 vCPUs (Intel Xeon).", "PBEsol+U single point, 2 runs (48 atoms, spin-polarised): 15 s (24 k-points) and 17 s (84 k-points) on 16 vCPUs.", "PBEsol+U relaxation (48 atoms, 24 k-points, spin-polarised, 8 steps): 23 s on 16 vCPUs (AMD EPYC).", "PBEsol+U single point with band energies, 3 runs (48 atoms, 84 k-points, spin-polarised): from 24 s (bands at 15 k-points) to 78 s (bands at 74 k-points) on 16 vCPUs, summing to 2.4 min.", "PBEsol+U DFPT Γ-point phonons, permittivity and Born charges with their ground state (48 atoms, 45 k-points, further k-points of its own for the field's response, spin-polarised): 3.9 min on 16 vCPUs (AMD EPYC).", "Together these used 75 vCPU-hours."]}}